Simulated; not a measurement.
{"formula": "ScNiSn2", "space_group": "Cmcm", "property": "optical response and colour of a metal", "method": {"name": "r²SCAN", "program": "dft", "known_error": "In our tests on 21 metals, its reflectance near 633 nm missed the measured one by 4 percentage points in the median, but by 19 to 28 in copper, TiN and AuAl₂, and in an earlier test by 38 in VN."}, "notes": ["The spectrum is that of independent particles, without local fields or spin–orbit coupling. The free electrons' damping isn't calculated, but taken as 0.1 eV. The transitions between bands are smeared by 0.1 eV, and their lifetimes, which would smooth peaks and dips, are left out.", "A reflectance is a flat surface's at normal incidence, and the colour is that of its mirror reflection in daylight. They and ε are means over polarisations. The film is free-standing and has that mean ε, and the sunlight is AM1.5G. The sphere is far smaller than the wavelength, and a value for a range is a mean over photon energy.", "The lowest plasmon is taken as the first energy at which ε₁ rises through zero with an ε₂ under 2, or under 5 if that zero is sharp. The strongest peak of energy loss can lie far higher. Over 8 eV ε₁ often grazes zero, so the plasmon can be many eV wide, and another zero could have counted. Its energy hasn't been tested against measurement.", "The remaining notes are on the crystal's structure and ground state.", "r²SCAN puts grey tin, the reference for Sn, about 0.1 eV per atom too far below white tin, the metal (against the real difference in Mehl et al., arXiv:2010.07168). So a metal's formation energy can be about 0.1 eV too high for each Sn atom, as our fit to measured intermetallics also finds, with a wide scatter. That changes its energy above the hull only where elemental Sn is a competing phase."], "structure": {"cell": {"a": 4.117, "b": 18.968, "c": 4.238}, "sites": [["Sc", "4c", 0, 0.1116, 0.25], ["Ni", "4c", 0, 0.3268, 0.25], ["Sn", "4c", 0, 0.4531, 0.25], ["Sn", "4c", 0, 0.7479, 0.25]], "relaxed_in": "r²SCAN", "starting_structure": "a guess, made by putting other elements into a known structure and scaling its cell"}, "values": {"unscreened_plasma_energy_of_free_electrons_eV": 3.7, "least_unscreened_plasma_energy_over_polarisations_eV": 2.9, "polarisation_of_plasmon_and_onset": "along c", "lowest_plasmon_eV": 14.55, "interband_onset_eV": null, "reflectance_percent": {"450 nm": 53, "550 nm": 51, "633 nm": 52, "650 nm": 52}, "permittivity_at_633_nm": {"ε1": 4.1, "ε2": 21}, "interband_ε2": {"0.5 eV": 22, "0.75 eV": 24, "1 eV": 28, "1.25 eV": 29, "1.5 eV": 25, "2 eV": 21, "3 eV": 17, "5 eV": 11}, "colour_CIELAB": {"L*": 77, "a*": 1, "b*": -2, "C*": 2}, "sunlight_absorbed_by_an_opaque_piece_percent": 46, "daylight_through_a_10_nm_film_percent": 22, "width_of_hyperbolic_range_eV": 0.0, "absorption_of_a_small_sphere_in_water_um2_per_um3": {"400 to 700 nm": 13, "700 to 1350 nm": 4.8}, "mean_interband_ε2_from_800_to_2500_nm": 26}, "ground_state": {"method": "r²SCAN", "program": "dft", "energy_above_hull_meV_per_atom": 173, "magnetic_order": "none"}, "notes_on_the_results": {"notes": ["The free electrons' plasma energy is 3.70 eV (4.0 along a, 2.9 along b and 4.1 along c). The plasmon is given for light polarised along c, where the crystal conducts best. That polarisation's ε₁ first rises through zero at 0.74 eV, but with an ε₂ of 26 that is too damped to count as a plasmon. The lowest zero that is sharp, or has little loss, is the plasmon at 14.55 eV.", "Up to 8 eV, the mean ε₂ of the transitions between bands has a local peak of 30 at 1.2 eV. For light polarised along c, the ε₂ of the transitions between bands is already over 1 at 0.3 eV, the lowest energy that is looked at, so no onset is given. A clear window, in which it stays under 1 just above the plasmon, is looked for only where the plasmon lies under 5 eV.", "At 633 nm, depending on the polarisation, it reflects 50% along a, 55% along b and 51% along c, a contrast of 4 points by the unrounded values.", "The absorption of a small sphere of it in water has no strong, clear peak between 0.5 and 5 eV, but rises to 49 μm² per μm³ by 5 eV. The sphere's plasmon needs ε₁ near −3.5 and a small ε₂.", "From 2.51 eV to 3.75 eV, ε₁ is negative for one polarisation and positive for another, and that is the widest of several such stretches. But to count as hyperbolic it has to be larger in size than ε₂ in both, and no such range is 0.05 eV wide. Within that stretch it comes nearest at 2.71 eV, where ε is 2.7 + 16i along a, −5.0 + 24i along b and 4.0 + 20i along c."]}, "run_times": {"this_property": ["r²SCAN single point with independent-particle optics (8 atoms, 432 k-points, 126 bands, k·p interpolation between the k-points): 2.8 min on 4 vCPUs (Intel Xeon)."]}}